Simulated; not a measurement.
{"formula": "Ba2Ni(OH)6", "space_group": "P2_1/c", "property": "phonon spectrum", "method": {"name": "harmonic phonons by finite displacements in r²SCAN+U", "program": "The DFT code for the forces and phonopy 4.13 for the interpolation, with our own scripts for the force constants and sums", "known_error": "In our tests of r²SCAN on magnetic insulators, mostly with a U, the highest optical frequency at Γ, without any longitudinal shift, was typically 1% from the measured one and at worst 35% (17 crystals), and the entropy, which lacks the spins' part, up to 22% too low (4)."}, "notes": ["The force constants are from frozen waves at 8 distinct wavevectors, on a superlattice that is at least 11 Å across.", "The LO–TO splitting is from Born charges and ε∞ found by perturbation theory with PBEsol+U, on the crystal as relaxed in PBEsol+U, with a U of 6.2 eV on Ni, so the longitudinal modes and the highest frequency are less sure than the rest.", "The optical frequencies at Γ are without the shift of the longitudinal modes.", "The sums over the modes are given whether or not the crystal survives to each temperature, and leave out anharmonicity, thermal expansion and the spins' part.", "An instability between the calculated wavevectors could be missed, as could a weak one to a uniform strain.", "The Debye temperature is that of a Debye spectrum with the same mean frequency, and can lie far from the usual one, which rests on the sound waves.", "The dispersion's lines are in the reciprocal axes of the conventional cell, and run from Γ up to the wave that doubles the primitive cell. A point with * is interpolated, which is least sure for the lowest branches, and can make a real mode imaginary. At ζ = 0 the longitudinal modes have their shift for that direction.", "Wavevectors q are in the reciprocal axes of the conventional cell.", "The remaining notes are on the crystal's structure and ground state.", "In our tests on oxides of divalent Mn or Ni, the gap in r²SCAN with a U was mostly too narrow, by up to 1.8 eV.", "r²SCAN+U can choose the wrong magnetic order, or give one to a crystal that really has none."], "values": {"has_imaginary_modes": false, "highest_frequency_cm-1": 3749, "optical_frequencies_at_gamma_cm-1": [63, 76, 85, 86, 87, 89, 94, 96, 118, 119, 120, 130, 134, 138, 157, 174, 176, 181, 184, 188, 194, 196, 208, 219, 221, 225, 226, 235, 245, 248, 257, 258, 263, 278, 281, 286, 288, 288, 294, 298, 304, 307, 323, 330, 335, 340, 347, 384, 385, 396, 403, 564, 588, 598, 608, 620, 641, 646, 660, 678, 679, 688, 694, 713, 723, 723, 741, 773, 787, 815, 818, 857, 877, 895, 907, 3678, 3680, 3682, 3683, 3709, 3709, 3710, 3711, 3731, 3731, 3732, 3732], "highest_longitudinal_frequency_at_gamma_cm-1": 3749, "frequencies_at_zone_boundary_cm-1": {"q = (1/2, 0, 0)": [37, 55, 57, 64, 73, 75, 79, 90, 92, 96, 97, 103, 111, 123, 135, 139, 147, 151, 151, 187, 188, 194, 194, 200, 204, 215, 217, 226, 235, 239, 241, 246, 249, 257, 261, 264, 273, 278, 287, 288, 297, 298, 304, 311, 318, 326, 328, 339, 340, 351, 396, 397, 402, 405, 572, 579, 583, 599, 606, 610, 639, 673, 680, 685, 697, 703, 721, 724, 725, 725, 792, 796, 826, 827, 853, 875, 899, 915, 3678, 3678, 3681, 3687, 3709, 3709, 3710, 3711, 3731, 3731, 3733, 3738], "q = (0, 0, 1/2)": [41, 41, 51, 51, 75, 75, 87, 87, 92, 92, 95, 95, 124, 124, 133, 133, 161, 161, 181, 181, 186, 186, 188, 188, 202, 202, 220, 220, 228, 228, 241, 241, 254, 254, 270, 270, 275, 275, 292, 292, 293, 293, 308, 308, 321, 321, 324, 324, 367, 367, 386, 386, 403, 403, 576, 576, 602, 602, 635, 635, 666, 666, 678, 678, 694, 694, 717, 717, 732, 732, 789, 789, 818, 818, 866, 866, 903, 903, 3679, 3679, 3685, 3685, 3710, 3710, 3712, 3712, 3731, 3731, 3733, 3733], "q = (0, 1/2, 0)": [46, 46, 58, 58, 78, 78, 85, 85, 96, 96, 100, 100, 119, 119, 129, 129, 153, 153, 177, 177, 190, 190, 197, 197, 203, 203, 212, 212, 227, 227, 255, 255, 258, 258, 266, 266, 274, 274, 283, 283, 299, 299, 308, 308, 317, 317, 326, 326, 344, 344, 399, 399, 406, 406, 570, 570, 606, 606, 624, 624, 653, 653, 683, 683, 694, 694, 723, 723, 737, 737, 774, 774, 821, 821, 868, 868, 904, 904, 3679, 3679, 3685, 3685, 3710, 3710, 3712, 3712, 3732, 3732, 3732, 3732], "q = (1/2, 1/2, 0)": [47, 47, 64, 64, 73, 73, 82, 82, 95, 95, 107, 107, 120, 120, 134, 134, 149, 149, 174, 174, 192, 192, 196, 196, 210, 210, 217, 217, 235, 235, 245, 245, 257, 257, 264, 264, 275, 275, 290, 290, 293, 293, 311, 311, 319, 319, 334, 334, 349, 349, 386, 386, 406, 406, 568, 568, 598, 598, 604, 604, 653, 653, 664, 664, 703, 703, 731, 731, 734, 734, 790, 790, 827, 827, 862, 862, 909, 909, 3678, 3678, 3684, 3684, 3709, 3709, 3710, 3710, 3732, 3732, 3734, 3734], "q = (1/2, 1/2, 1/2)": [48, 48, 64, 64, 78, 78, 83, 83, 92, 92, 108, 108, 116, 116, 136, 136, 149, 149, 181, 181, 186, 186, 194, 194, 207, 207, 225, 225, 232, 232, 243, 243, 255, 255, 266, 266, 280, 280, 284, 284, 306, 306, 309, 309, 317, 317, 337, 337, 339, 339, 393, 393, 401, 401, 567, 567, 599, 599, 612, 612, 642, 642, 664, 664, 703, 703, 728, 728, 739, 739, 790, 790, 825, 825, 870, 870, 905, 905, 3679, 3679, 3684, 3684, 3709, 3709, 3710, 3710, 3732, 3732, 3733, 3733], "q = (0, 1/2, 1/2)": [48, 48, 64, 64, 71, 71, 79, 79, 94, 94, 106, 106, 117, 117, 132, 132, 153, 153, 175, 175, 190, 190, 194, 194, 206, 206, 220, 220, 227, 227, 247, 247, 258, 258, 263, 263, 275, 275, 291, 291, 299, 299, 304, 304, 320, 320, 324, 324, 339, 339, 403, 403, 407, 407, 572, 572, 601, 601, 630, 630, 656, 656, 680, 680, 692, 692, 728, 728, 729, 729, 775, 775, 822, 822, 866, 866, 906, 906, 3678, 3678, 3685, 3685, 3710, 3710, 3712, 3712, 3732, 3732, 3732, 3732], "q = (1/2, 0, 1/2)": [55, 55, 68, 68, 72, 72, 83, 83, 88, 88, 101, 101, 124, 124, 131, 131, 145, 145, 170, 170, 192, 192, 200, 200, 208, 208, 225, 225, 231, 231, 240, 240, 260, 260, 264, 264, 271, 271, 287, 287, 296, 296, 312, 312, 322, 322, 336, 336, 350, 350, 391, 391, 402, 402, 573, 573, 594, 594, 618, 618, 644, 644, 682, 682, 697, 697, 725, 725, 728, 728, 790, 790, 825, 825, 872, 872, 906, 906, 3678, 3678, 3684, 3684, 3709, 3709, 3711, 3711, 3731, 3731, 3736, 3736]}, "dispersion_cm-1": {"(ζ, 0, 0)": {"ζ = 0": [0, 0, 0, 63, 76, 85, 86, 87, 89, 94, 96, 118, 119, 122, 134, 135, 157, 157, 174, 176, 181, 188, 194, 196, 208, 219, 221, 223, 227, 229, 235, 248, 256, 257, 261, 263, 278, 285, 288, 288, 294, 298, 304, 307, 323, 324, 330, 340, 347, 347, 385, 394, 396, 403, 564, 588, 598, 608, 620, 641, 660, 670, 678, 679, 688, 709, 713, 723, 723, 745, 775, 787, 815, 818, 862, 877, 895, 907, 3678, 3680, 3683, 3689, 3709, 3709, 3711, 3711, 3731, 3731, 3732, 3740], "ζ = 1/4*": [30, 42, 52, 62, 70, 80, 83, 88, 91, 94, 96, 104, 124, 125, 126, 136, 150, 153, 165, 179, 188, 193, 194, 199, 200, 217, 220, 226, 229, 231, 238, 244, 253, 259, 264, 268, 272, 280, 284, 290, 297, 304, 305, 312, 316, 324, 328, 339, 339, 355, 388, 397, 398, 406, 566, 585, 594, 606, 610, 632, 638, 672, 678, 683, 694, 708, 718, 721, 727, 735, 784, 789, 822, 823, 858, 876, 897, 911, 3678, 3679, 3683, 3688, 3709, 3709, 3711, 3711, 3731, 3731, 3735, 3736], "ζ = 1/2": [37, 55, 57, 64, 73, 75, 79, 90, 92, 96, 97, 103, 111, 123, 135, 139, 147, 151, 151, 187, 188, 194, 194, 200, 204, 215, 217, 226, 235, 239, 241, 246, 249, 257, 261, 264, 273, 278, 287, 288, 297, 298, 304, 311, 318, 326, 328, 339, 340, 351, 396, 397, 402, 405, 572, 579, 583, 599, 606, 610, 639, 673, 680, 685, 697, 703, 721, 724, 725, 725, 792, 796, 826, 827, 853, 875, 899, 915, 3678, 3678, 3681, 3687, 3709, 3709, 3710, 3711, 3731, 3731, 3733, 3738]}, "(0, ζ, 0)": {"ζ = 0": [0, 0, 0, 63, 76, 85, 86, 87, 93, 94, 96, 119, 120, 120, 130, 137, 138, 172, 174, 176, 181, 184, 194, 196, 208, 210, 219, 221, 225, 230, 235, 245, 248, 257, 258, 266, 278, 281, 286, 288, 292, 298, 304, 307, 323, 330, 335, 336, 340, 347, 384, 396, 403, 415, 564, 588, 598, 614, 620, 641, 646, 660, 678, 679, 694, 705, 713, 723, 735, 741, 773, 787, 815, 818, 857, 878, 895, 907, 3678, 3680, 3682, 3688, 3709, 3710, 3711, 3715, 3731, 3731, 3732, 3733], "ζ = 1/4*": [28, 33, 36, 64, 78, 81, 83, 89, 92, 95, 96, 111, 120, 121, 129, 133, 145, 164, 176, 176, 184, 187, 196, 198, 202, 209, 214, 216, 228, 229, 245, 247, 255, 257, 260, 266, 276, 281, 283, 287, 294, 301, 303, 311, 314, 324, 331, 336, 341, 346, 385, 402, 404, 411, 566, 580, 601, 611, 620, 636, 649, 653, 679, 685, 694, 699, 719, 723, 735, 741, 772, 781, 819, 820, 861, 875, 899, 907, 3678, 3679, 3683, 3687, 3709, 3710, 3711, 3714, 3731, 3731, 3732, 3733], "ζ = 1/2": [46, 46, 58, 58, 78, 78, 85, 85, 96, 96, 100, 100, 119, 119, 129, 129, 153, 153, 177, 177, 190, 190, 197, 197, 203, 203, 212, 212, 227, 227, 255, 255, 258, 258, 266, 266, 274, 274, 283, 283, 299, 299, 308, 308, 317, 317, 326, 326, 344, 344, 399, 399, 406, 406, 570, 570, 606, 606, 624, 624, 653, 653, 683, 683, 694, 694, 723, 723, 737, 737, 774, 774, 821, 821, 868, 868, 904, 904, 3679, 3679, 3685, 3685, 3710, 3710, 3712, 3712, 3732, 3732, 3732, 3732]}, "(0, 0, ζ)": {"ζ = 0": [0, 0, 0, 63, 76, 85, 86, 87, 89, 94, 96, 118, 119, 128, 133, 134, 157, 169, 174, 176, 181, 188, 194, 194, 196, 208, 219, 221, 225, 227, 235, 245, 248, 257, 263, 265, 278, 286, 288, 288, 294, 298, 304, 307, 323, 325, 330, 335, 347, 368, 385, 396, 396, 403, 564, 588, 602, 608, 620, 641, 660, 669, 678, 679, 688, 695, 713, 723, 723, 743, 787, 789, 815, 818, 864, 877, 895, 907, 3678, 3680, 3683, 3688, 3709, 3709, 3711, 3716, 3731, 3731, 3732, 3735], "ζ = 1/4*": [23, 26, 39, 58, 69, 85, 87, 88, 90, 94, 95, 107, 121, 127, 133, 134, 157, 166, 178, 178, 183, 188, 188, 193, 197, 208, 219, 221, 226, 228, 237, 244, 251, 255, 260, 270, 277, 284, 287, 289, 293, 299, 306, 306, 321, 323, 324, 332, 359, 368, 383, 393, 399, 404, 567, 584, 602, 605, 626, 640, 662, 669, 678, 678, 690, 695, 714, 720, 727, 739, 788, 789, 817, 818, 863, 873, 898, 906, 3678, 3679, 3683, 3687, 3709, 3709, 3711, 3714, 3731, 3731, 3732, 3734], "ζ = 1/2": [41, 41, 51, 51, 75, 75, 87, 87, 92, 92, 95, 95, 124, 124, 133, 133, 161, 161, 181, 181, 186, 186, 188, 188, 202, 202, 220, 220, 228, 228, 241, 241, 254, 254, 270, 270, 275, 275, 292, 292, 293, 293, 308, 308, 321, 321, 324, 324, 367, 367, 386, 386, 403, 403, 576, 576, 602, 602, 635, 635, 666, 666, 678, 678, 694, 694, 717, 717, 732, 732, 789, 789, 818, 818, 866, 866, 903, 903, 3679, 3679, 3685, 3685, 3710, 3710, 3712, 3712, 3731, 3731, 3733, 3733]}}, "density_of_states": {"bin_width_cm-1": 200, "percent_of_modes": [27, 31, 6, 17, 7, 0, 0, 0, 0, 0, 0, 0, 0, 0, 0, 0, 0, 0, 13]}, "mean_frequency_cm-1": 816, "mean_frequency_by_element_cm-1": {"Ba": 99, "Ni": 199, "O": 340, "H": 1633}, "debye_temperature_of_the_mean_frequency_K": 1565, "widest_gap_cm-1": 2763, "branch_groups": [{"branches": 54, "range_cm-1": [0, 415], "kinetic_energy_percent": {"O": 63, "Ba": 22, "Ni": 11}}, {"branches": 16, "range_cm-1": [564, 745], "kinetic_energy_percent": {"H": 94}}, {"branches": 2, "range_cm-1": [772, 796], "kinetic_energy_percent": {"H": 94}}, {"branches": 2, "range_cm-1": [815, 827], "kinetic_energy_percent": {"H": 96}}, {"branches": 2, "range_cm-1": [853, 881], "kinetic_energy_percent": {"H": 96}}, {"branches": 2, "range_cm-1": [895, 915], "kinetic_energy_percent": {"H": 96}}, {"branches": 4, "range_cm-1": [3678, 3690], "kinetic_energy_percent": {"H": 94}}, {"branches": 4, "range_cm-1": [3709, 3716], "kinetic_energy_percent": {"H": 94}}, {"branches": 4, "range_cm-1": [3731, 3749], "kinetic_energy_percent": {"H": 94}}], "zero_point_energy_meV_per_atom": 151.7, "vibrational_free_energy_meV_per_atom": {"50 K": 151, "100 K": 150, "200 K": 140, "298 K": 124, "600 K": 45, "1000 K": -108}, "vibrational_entropy_J_per_K_mol_atoms": {"50 K": 1.8, "100 K": 5.4, "200 K": 12.6, "298 K": 18.5, "600 K": 31.2, "1000 K": 41.7}, "isochoric_heat_capacity_J_per_K_mol_atoms": {"50 K": 3.3, "100 K": 7.6, "200 K": 13.1, "298 K": 16.2, "600 K": 19.8, "1000 K": 21.4}, "isochoric_specific_heat_at_298_K_J_per_g_K": 0.557, "mean_on_site_force_constant_N_per_m": {"Ba": 116, "Ni": 180, "O": 336, "H": 276}, "rms_displacement_along_one_axis_at_298_K_Å": {"Ba": 0.108, "Ni": 0.099, "O": 0.12, "H": 0.179}, "rms_displacement_along_one_axis_at_0_K_Å": {"Ba": 0.04, "Ni": 0.045, "O": 0.068, "H": 0.143}, "rms_displacement_by_axis_at_298_K_Å": {"Ba": {"a": 0.11, "b": 0.112, "c": 0.106}, "Ni": {"a": 0.102, "b": 0.103, "c": 0.097}, "O": {"a": 0.123, "b": 0.123, "c": 0.118}, "H": {"a": 0.177, "b": 0.186, "c": 0.169}}}, "structure": {"cell": {"a": 5.983, "b": 6.26, "c": 10.329, "beta": 125.08}, "sites": [["Ba", "4e", 0.2686, 0.0636, 0.7473], ["Ni", "2a", 0, 0, 0], ["O", "4e", 0.1636, 0.0118, 0.2414], ["O", "4e", 0.2187, 0.7267, 0.0357], ["O", "4e", 0.3415, 0.2056, 0.042], ["H", "4e", 0.2675, 0.1762, 0.4684], ["H", "4e", 0.3194, 0.5801, 0.8075], ["H", "4e", 0.3054, 0.7224, 0.9807]], "relaxed_in": "r²SCAN+U (U = 2.4 eV on Ni)", "starting_structure": "a measured one from the Crystallography Open Database"}, "ground_state": {"method": "r²SCAN+U", "program": "dft", "energy_above_hull_meV_per_atom": 0, "magnetic_order": "antiferromagnetic"}, "notes_on_the_results": {"notes": ["The zone's boundary is listed only where a wave doubles the cell. The softest mode there has 67% of its kinetic energy on Ba, 20% on O and 11% on Ni. H moves furthest.", "The forces are those of its calculated antiferromagnetic order at 0 K."]}, "run_times": {"this_property": ["r²SCAN+U single point, 214 runs (spin-polarised): from 12 s (30 atoms, 32 k-points) to 46 s (60 atoms, 16 k-points) on 16 vCPUs, summing to 1.9 h.", "PBEsol+U single point, 2 runs (30 atoms, spin-polarised): 9 s (36 k-points) and 22 s (140 k-points) on 16 vCPUs (AMD EPYC).", "PBEsol+U relaxation (30 atoms, 36 k-points, spin-polarised, 7 steps): 20 s on 16 vCPUs (AMD EPYC).", "PBEsol+U single point with band energies, 2 runs (30 atoms, 140 k-points, spin-polarised): 28 s (bands at 29 k-points) and 56 s (bands at 139 k-points) on 16 vCPUs (AMD EPYC).", "PBEsol+U DFPT permittivity and Born charges with their ground state (30 atoms, 36 k-points, further k-points of its own for the field's response, spin-polarised): 76 s on 16 vCPUs (AMD EPYC).", "phonopy, phonon spectrum and thermal properties from given force constants (30 atoms): 24 s on 4 vCPUs (Intel Xeon).", "phonopy, phonon density of states from given force constants (30 atoms): 7 s on 4 vCPUs (Intel Xeon).", "phonopy, phonon dispersion from given force constants (30 atoms): 2 s on 4 vCPUs (Intel Xeon).", "Together these used 31 vCPU-hours."]}}